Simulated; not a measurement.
{"step": "H in the O vacancy → the vacancy + H on a nearby anion, in a cell of charge +1", "site": "a vacancy of O", "place": "1.8 Å into the orthorhombic Hf₀.₅Zr₀.₅O₂ from interface 1, orthorhombic Hf₀.₅Zr₀.₅O₂(100) under amorphous SiO₂", "stack": "orthorhombic Hf₀.₅Zr₀.₅O₂(100) on amorphous SiO₂", "series": ["the reactions of one O vacancy (at O121, a vacancy of O) in a stack of orthorhombic Hf₀.₅Zr₀.₅O₂(100) on amorphous SiO₂, by the reagent", "the step H in the O vacancy → the vacancy + H on a nearby anion, in a cell of charge +1, at the O vacancy of orthorhombic Hf₀.₅Zr₀.₅O₂ in a stack of orthorhombic Hf₀.₅Zr₀.₅O₂(100) on amorphous SiO₂, by its depth at interface 1, orthorhombic Hf₀.₅Zr₀.₅O₂(100) under amorphous SiO₂", "H in the O vacancy → the vacancy + H on a nearby anion, in a cell of charge +1, at the vacancy that O121 leaves in a stack of orthorhombic HfO₂(100) on amorphous SiO₂, and in stacks of the same bonding, by the share of Zr among Hf and Zr"], "model": "The clean cell has 261 atoms and is 11.3 × 11.3 Å in the plane. It repeats 13 Å of orthorhombic Hf₀.₅Zr₀.₅O₂ and 13 Å of amorphous SiO₂, with no vacuum. The periodic stack has 13 Å of orthorhombic Hf₀.₅Zr₀.₅O₂(100), at its own lattice, and 13 Å of amorphous SiO₂, with two abrupt interfaces and no hydrogen. The crystal's longest axis is normal to the interfaces, so it is polarised along them, and not across them. The glass was melted and quenched between the crystal's faces, with springs to keep the crystal whole, on the learned potential NEP89, and then annealed on the learned potential PET-MAD, while a restraint kept the layers from polarising along the normal. This one was chosen from 8 that r²SCAN relaxed, by their energies, gaps, built-in fields and odd coordinations. It was made with Hf, of which Zr then replaced half, in an ordered pattern. r²SCAN aged it by keeping whichever of 252 local disturbances lowered it, and relaxed its atoms and its period. It is one model of many possible local structures.", "method": "Plane-wave PAW DFT in our DFT code, with waves that fade out about a cutoff of 510 eV and end at 561, the one k-point (¼, ¼, ¼) and 0.01 eV of Gaussian smearing. A model of springs sketched routes for this step, with its possible partners and the sides from which they meet. A learned potential followed those, and proposed 2 routes. The meta-GGA r²SCAN took a single point at each one's top, and relaxed the ends of each, with all atoms free in a fixed lattice. It ran a climbing-image nudged elastic band of five inner images on 1 of them. The screened hybrid HSE06 then relaxed that route's ends and band again. The values in the double range-separated hybrid HISS are single points on HSE06's structures. A charge's periodic images are removed by this study's own solution of Komsa and Pasquarello's model for layered dielectrics. A band edge is the bulk's in the same functional, lined up by the potential in its layer. Every functional's start, top and end were solved with a search for lower electronic states. This is one step at one site of one model, and another mechanism can be lower. The energies have no vibrations, tunnelling or temperature.", "known_errors": "Against 10 measured activation energies of H₂'s reaction with dangling bonds and of the H's loss, with zero-point terms, HSE06 was 0.35 eV off on average (16% of their size). That missed our marks, but beat predicting no change between like cases. The others' mean misses were: HISS 0.36 eV (17%), r²SCAN 0.39 eV (18%). At the Si and Ge of a channel, its barriers counted from H₂ in the gas were on average 0.33 eV too low (21%), and its energies to free an H atom 0.48 eV too high (18%). Some of the measured barriers count from H₂ dissolved in the oxide, which could move that first error by 0.1 eV (6%) either way. Those are all in Si, SiGe, SiC or SiO₂, and no other material's, passivant's or step's energy was checked. In 162 cases drawn at random, a wider search from another seed found a top over 0.1 eV lower in r²SCAN for 11, by up to 1.05 eV (65% of its barrier). In 124 cases, VASP's r²SCAN barrier on the same structures differed by 0.01 eV on average (0.9%).", "conventions": "The reaction energy is the end's less the start's. Each is this route's own local minimum, with the reactants or the products side by side, and their lowest form can lie well under it. Atoms keep their numbers in the clean stack, but for added ones and the site's own H, which follow those, and z runs across the layers. Each near atom is given in one periodic image, so a bond may cross the cell's edge. An IAO charge is an atom's charge in our DFT code's intrinsic atomic orbitals. This thin cell's gap is wider than the bulk's, so it can hold a carrier on atoms that it would leave in a thick layer.", "bonds_in_HSE06": {"broken": ["Zr41–H262", "Hf46–H262"], "formed": ["O83–H262"]}, "barrier_eV": {"HSE06": 3.01, "HISS": 3.24, "r²SCAN": 3.06}, "reverse_barrier_eV": {"HSE06": 0.34, "HISS": 0.41, "r²SCAN": 0.28}, "reaction_energy_eV": {"HSE06": 2.67, "HISS": 2.84, "r²SCAN": 2.78}, "agreement_of_the_functionals": {"spread_of_the_barrier": "0.23 eV, or 8% of HSE06's barrier", "all_give_the_reaction_energy_one_sign": true}, "paths": {"HSE06": {"distance_along_it_angstrom": [0.0, 0.59, 1.21, 1.84, 2.21, 2.66, 3.01], "uncorrected_energy_eV": [0.0, 0.24, 1.36, 3.01, 2.93, 2.75, 2.68], "lengths_angstrom": {"Hf37–H262": [2.38, 2.2, 2.06, 2.07, 2.19, 2.38, 2.48], "Zr41–H262": [2.17, 2.4, 2.81, 3.12, 3.46, 3.89, 4.19], "Hf46–H262": [2.07, 2.05, 2.11, 2.4, 2.47, 2.57, 2.66], "O83–H262": [2.82, 2.42, 1.86, 1.12, 1.0, 0.97, 0.96]}}, "r²SCAN": {"distance_along_it_angstrom": [0.0, 0.45, 0.99, 1.48, 1.95, 2.5, 2.99], "uncorrected_energy_eV": [0.0, 0.11, 0.75, 2.09, 3.06, 2.92, 2.79], "lengths_angstrom": {"Hf37–H262": [2.39, 2.24, 2.1, 2.03, 2.09, 2.3, 2.49], "Zr41–H262": [2.17, 2.3, 2.69, 2.98, 3.24, 3.75, 4.21], "Hf46–H262": [2.07, 2.05, 2.04, 2.17, 2.41, 2.53, 2.66], "O83–H262": [2.83, 2.55, 2.14, 1.63, 1.1, 0.98, 0.97]}}}, "hydrogen's_vibrations_in_r²SCAN": {"moving_atoms_with_all_others_held": ["H262"], "harmonic_modes_per_cm": {"start": [715, 892, 1421], "top": ["245i", 1313, 1672], "end": [721, 848, 3581]}, "zero_point_energy_to_add_eV": {"barrier": {"H": -0.003, "D": -0.002}, "reverse_barrier": {"H": -0.134, "D": -0.095}, "reaction_energy": {"H": 0.132, "D": 0.093}}}, "rates": {"about": "Estimates as (kT/h) exp(−barrier/kT), with any zero-point term above, and with no entropy or tunnelling. They are for atoms that already lie as at that end, so the supply of a reactant isn't in them. A barrier under 0.15 eV has none, nor has a path with no top between its ends, or an end that is held or that lies over a dip. The isotope ratio is from the harmonic partition functions of the modes above. An error of 0.1 eV is a factor of 18 at 125 °C, and of 6 at 400 °C.", "forward at 125 °C": {"log10_per_second": {"HSE06": -25.1, "HISS": -28.1, "r²SCAN": -25.8}, "spread_in_decades": 3.0, "rate_over_that_with_D_for_every_moving_H": 1.2}, "forward at 400 °C": {"log10_per_second": {"HSE06": -9.4, "HISS": -11.1, "r²SCAN": -9.7}, "spread_in_decades": 1.7, "rate_over_that_with_D_for_every_moving_H": 1.3}, "reverse at 125 °C": {"log10_per_second": {"HSE06": 10.3, "HISS": 9.4}, "spread_in_decades": 0.9, "rate_over_that_with_D_for_every_moving_H": 3.6}, "reverse at 400 °C": {"log10_per_second": {"HSE06": 11.6, "HISS": 11.1}, "spread_in_decades": 0.5, "rate_over_that_with_D_for_every_moving_H": 2.4}}, "electrons_in_HSE06": {"gap of orthorhombic Hf₀.₅Zr₀.₅O₂, eV": 5.57, "start": {"iao_charges": {"H262": -0.36, "Hf46": 1.51, "Zr41": 1.57, "Hf37": 1.51, "O83": -0.81}, "localised orbitals over the valence edge of orthorhombic Hf₀.₅Zr₀.₅O₂": [{"eV": 5.53, "spin": "both", "filling": 0.0, "largest_shares": {"Zr41": 0.2, "Zr32": 0.07, "Zr35": 0.05, "Zr34": 0.04}}]}, "top": {"iao_charges": {"H262": 0.15, "Hf46": 1.35, "Zr41": 1.42, "Hf37": 1.36, "O83": -0.8}, "localised orbitals over the valence edge of orthorhombic Hf₀.₅Zr₀.₅O₂": [{"eV": 2.74, "spin": "both", "filling": 1.0, "largest_shares": {"H262": 0.27, "Zr41": 0.14, "Hf46": 0.14, "O83": 0.09}}, {"eV": 5.44, "spin": "both", "filling": 0.0, "largest_shares": {"Zr41": 0.23, "H262": 0.07, "Hf46": 0.06, "Zr35": 0.05}}]}, "end": {"iao_charges": {"H262": 0.35, "Hf46": 1.32, "Zr41": 1.33, "Hf37": 1.33, "O83": -0.75}, "localised orbitals over the valence edge of orthorhombic Hf₀.₅Zr₀.₅O₂": [{"eV": 3.18, "spin": "both", "filling": 1.0, "largest_shares": {"Zr41": 0.23, "Hf46": 0.21, "Hf37": 0.14, "O107": 0.06}}]}}, "ends_in_HSE06": {"start": [{"atom": "H262", "bonds_angstrom": {"Hf46": 2.073, "Zr41": 2.168, "Hf37": 2.384}, "bond_angles_degrees": [101.9, 105.9, 152.2]}, {"atom": "Hf46", "bonds_angstrom": {"O243": 1.925, "O117": 1.997, "O225": 2.067, "H262": 2.073, "O233": 2.113, "O98": 2.373, "O103": 2.523}}, {"atom": "Zr41", "bonds_angstrom": {"O120": 2.06, "O92": 2.083, "O107": 2.087, "O214": 2.089, "O190": 2.107, "H262": 2.168, "O241": 2.354}}, {"atom": "Hf37", "bonds_angstrom": {"O80": 2.029, "O83": 2.047, "O98": 2.088, "O107": 2.128, "O66": 2.197, "O118": 2.209, "H262": 2.384}}, {"atom": "O83", "bonds_angstrom": {"Hf37": 2.047, "Zr35": 2.101, "Hf26": 2.27}, "bond_angles_degrees": [103.9, 126.5, 129.3]}], "end": [{"atom": "H262", "bonds_angstrom": {"O83": 0.964}}, {"atom": "Hf46", "bonds_angstrom": {"O243": 1.91, "O117": 2.034, "O225": 2.121, "O233": 2.149, "O98": 2.312, "O103": 2.717}}, {"atom": "Zr41", "bonds_angstrom": {"O214": 2.079, "O92": 2.085, "O107": 2.119, "O120": 2.137, "O190": 2.15, "O241": 2.429}}, {"atom": "Hf37", "bonds_angstrom": {"O107": 2.073, "O80": 2.083, "O118": 2.09, "O98": 2.112, "O66": 2.194, "O83": 2.216}}, {"atom": "O83", "bonds_angstrom": {"H262": 0.964, "Hf37": 2.216, "Zr35": 2.27, "Hf26": 2.358}, "bond_angles_degrees": [90.5, 94.4, 96.8, 103.7, 123.6, 131.1]}]}, "near_atoms_in_HSE06_angstrom": {"start": {"H262": [-0.53, 0.41, 1.46], "O83": [-0.02, -0.03, -1.28], "Hf37": [-1.89, 0.08, -0.47], "Zr35": [1.71, 1.05, -0.79], "O103": [2.1, -0.63, 0.4], "Hf46": [0.26, -1.45, 1.92], "O98": [-1.42, -1.81, 0.28], "O92": [0.52, 2.48, 0.13], "O117": [0.9, -2.85, 0.65], "O107": [-2.35, 1.81, 0.69], "Zr41": [-0.73, 2.54, 1.79], "O63": [2.34, -0.7, -2.12], "O66": [-2.17, 1.59, -2.04], "O233": [1.78, -0.33, 2.87], "Hf26": [0.59, -1.22, -3.12], "O58": [1.17, 2.16, -2.54], "Zr31": [-0.61, -3.46, -0.84], "O51": [-1.16, -2.32, -2.52], "O214": [1.06, 2.15, 2.79], "O79": [1.19, -2.97, -1.89], "O243": [-1.36, -1.86, 2.87], "O118": [-3.56, -0.36, 0.91], "O80": [-3.28, -0.68, -1.74], "O59": [-0.6, 0.18, -3.96], "Zr21": [-0.66, 2.23, -3.44], "O241": [-2.3, 2.03, 3.47]}, "top, those over 0.1 Å from the start": {"H262": [0.0, 0.0, 0.0], "O83": [-0.02, -0.01, -1.12], "Hf37": [-2.03, 0.1, -0.38], "Zr35": [1.82, 1.12, -0.76], "O103": [2.22, -0.6, 0.34], "Hf46": [0.17, -1.42, 1.92], "O98": [-1.51, -1.85, 0.28]}, "end, those over 0.1 Å from the start": {"H262": [0.26, -0.8, -0.64], "Hf37": [-2.01, 0.15, -0.32], "Zr35": [1.8, 1.13, -0.75], "Hf46": [0.13, -1.41, 1.95], "O107": [-2.45, 1.89, 0.72], "Hf26": [0.62, -1.26, -3.23], "O243": [-1.42, -1.98, 2.91]}}, "run_times": ["r²SCAN relaxation in our DFT code (261 atoms): 148 s on 16 vCPUs (AMD EPYC).", "r²SCAN single point with a search for lower states in our DFT code, 4 runs (261 atoms): 239 to 703 s each on 16 vCPUs (AMD EPYC).", "sketches of the reaction's routes from a model of springs: 4 s on 2 vCPUs (AMD EPYC).", "searches for saddles and their ends with a learned potential, and not DFT (261 atoms): 27 s on one shared H100.", "r²SCAN single point in our DFT code, 2 runs (261 atoms): 68 to 110 s each on 16 vCPUs (AMD EPYC, Intel Xeon).", "r²SCAN relaxation of a reaction's end in our DFT code, 4 runs (261 atoms): 99 to 200 s each on 16 vCPUs (AMD EPYC).", "r²SCAN elastic band in our DFT code (261 atoms): 745 s on 16 vCPUs (AMD EPYC).", "HSE06 relaxation in our DFT code (261 atoms): 552 s on 16 vCPUs (AMD EPYC).", "HSE06 single point with a search for lower states in our DFT code (261 atoms): 51 s on one H200.", "HSE06 relaxation of a reaction's end in our DFT code, 2 runs (261 atoms): 579 to 1,372 s each on 16 vCPUs (Intel Xeon 6975P-C).", "HSE06 elastic band in our DFT code (261 atoms): 4,687 s on 32 vCPUs (Intel Xeon).", "HSE06 single point with a search for lower states in our DFT code, 3 runs (261 atoms): 1,163 to 1,671 s each on 32 vCPUs (AMD EPYC, Intel Xeon).", "HISS single point with a search for lower states in our DFT code, 3 runs (261 atoms): 2,036 to 2,741 s each on 32 vCPUs (Intel Xeon).", "HISS single point with a search for lower states in our DFT code (261 atoms): 76 s on one H100.", "r²SCAN displacements of hydrogen in our DFT code, 3 runs (261 atoms): 254 to 810 s each on 16 vCPUs (AMD EPYC, Intel Xeon)."]}